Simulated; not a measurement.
{"formula": "Rb2K3AuP2", "space_group": "P6_3/mmc", "property": "refractive index and optical absorption", "method": {"name": "r²SCAN+rVV10 by independent particles, moved to HSE06's gap, without excitons, local fields, phonons or spin–orbit coupling", "program": "dft", "known_error": "In our tests on 54 crystals with direct gaps over 1.2 eV, it missed the refractive index measured below the gap by 3% on average, while Abbe numbers were about a quarter too high, and absorption near the edge was often only half the measured."}, "notes": ["If p, d or f levels of Au form a band edge, spin–orbit coupling mixes them, which can brighten a weak or forbidden transition, though not one that parity forbids.", "The onsets share the error of HSE06's gap. In our tests on 150 semiconductors to which it gave 1 to 4 eV, HSE06 missed the measured gap by 0.3 eV on average, and was up to about 1 eV too narrow in ionic ones."], "caution": "Some of these results are doubtful; see the notes after them.", "structure": {"cell": {"a": 5.641, "c": 19.266}, "sites": [["Rb", "4f", "1/3", "2/3", 0.0492], ["K", "2c", "1/3", "2/3", 0.25], ["K", "4e", 0, 0, 0.1512], ["Au", "2d", "1/3", "2/3", 0.75], ["P", "4f", "1/3", "2/3", 0.6263]], "relaxed_in": "r²SCAN+rVV10", "starting_structure": "a calculated one, made by putting other elements into a structure from the Materials Project or the Crystallography Open Database and relaxing it with the learned potential PET-OMat"}, "values": {"refractive_index_at_long_wavelengths": 2.43, "electronic_permittivity": 5.91, "refractive_index_at_589_nm": 3.34, "refractive_index_at_589_nm_by_polarisation": {"across c": 2.58, "along c": 4.49}, "birefringence_at_long_wavelengths": 0.652, "birefringence_at_589_nm": 1.912, "abbe_number": null, "onset_of_direct_absorption_at_1_per_μm_eV": 1.51, "onset_above_band_gap_eV": 0.51, "onset_of_direct_absorption_at_10_per_μm_eV": 2.13, "direct_absorption_at_589_nm_per_μm": 8.5, "efficiency_of_an_ideal_solar_cell_0.5_μm_thick_by_direct_absorption_percent": 20.2}, "ground_state": {"method": "r²SCAN+rVV10", "program": "dft", "energy_above_hull_meV_per_atom": 0, "magnetic_order": "none"}, "notes_on_the_results": {"notes": ["Every transition is moved up by 0.39 eV, which makes the least direct gap 1.13 eV, as in HSE06. The band gap in HSE06 is 1.01 eV, and without phonons nothing is absorbed between the two.", "The transition across r²SCAN+rVV10's least direct gap, at Γ, is forbidden or nearly so: its Kane energy 2|p|²/m is under 0.01 eV. The first transition at that point whose mean Kane energy is 1 eV or more lies 0.98 eV higher.", "Direct absorption that is under 1 per μm, but can still matter in a thick piece, begins at the least direct gap of 1.13 eV.", "The polarisations' onsets lie close together: their spread, from where one reaches 1 per μm to where all do, is 0.02 eV.", "Up to 8 eV, the mean ε₂, smoothed by 0.1 eV, has peaks of 7.3 at 2.3 eV, 5.8 at 2.9 eV and 7.8 at 4.7 eV.", "Light of 589 nm lies above the direct gap, so the index there is the real part of a complex one, which we haven't tested and which can change fast with the wavelength. The mean index doesn't rise from 656 nm to 486, where it is 3.01 and 2.30, so it has no Abbe number.", "Sunlight (AM1.5G) offers 47.8 mA/cm² above the band gap of 1.01 eV, of which a film 500 nm thick on a mirror, with no reflection at its front, absorbs 31.0 by direct transitions. With only the radiative loss of a perfect absorber with that gap, a film's efficiency would be 20.2%.", "Spin–orbit coupling, which is left out, narrows the least direct gap by 0.06 eV, and may move the onsets by as much.", "The remaining notes are on the crystal's structure and ground state.", "At its size, the gap in r²SCAN+rVV10 is typically 20 to 40% too narrow, by our tests, and can be under half the real one."]}, "run_times": {"this_property": ["HSE06 single point with band energies (16 atoms, 50 k-points, bands at 4 k-points): 33 s on 32 vCPUs (Intel Xeon).", "r²SCAN+rVV10 single point with independent-particle optics (16 atoms, 98 k-points, 166 bands, k·p interpolation between the k-points): 2.5 min on 4 vCPUs (Intel Xeon).", "r²SCAN+rVV10 single point with independent-particle optics (16 atoms, 98 k-points, 1 k-point for the optics, 27 empty bands): 72 s on 4 vCPUs (Intel Xeon).", "Together these used 32 vCPU-minutes."]}}